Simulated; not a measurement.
{"formula": "Na2CuBr4", "space_group": "C2/m", "property": "relaxed structure and formation energy", "method": {"name": "r²SCAN+rVV10", "program": "dft"}, "notes": ["A learned potential took the relaxation's first steps, and DFT finished it. No distortion of lower symmetry was looked for, except any that an order of spins or orbitals brings, so the crystal may be unstable against one.", "The hull is built from a list of measured and predicted phases of these elements, in the same method. Most of those were relaxed by a learned potential and then loosely by DFT, which in a few left the potential's cell as it was.", "In our tests the cohesive energies of 22 transition metals missed by 0.4 eV per atom on average, and a compound carries its elements' errors in proportion.", "A label such as Br1 counts that element's sites, in the structure's order.", "The formation energy is relative to bcc Na, fcc Cu and solid Br₂.", "Its gap is called direct or indirect in the zone of the magnetic cell, which is twice as large as the crystal's primitive cell and folds its bands.", "Without a U, the gap in r²SCAN+rVV10 of a compound with moments on an open d shell can be several times too narrow.", "r²SCAN+rVV10 can choose the wrong magnetic order, or give one to a crystal that really has none."], "structure": {"cell": {"a": 8.27, "b": 11.269, "c": 4.074, "beta": 90.62}, "sites": [["Na", "4e", 0.25, 0.25, 0], ["Cu", "2c", 0, 0, 0.5], ["Br", "4h", 0, 0.2209, 0.5], ["Br", "4i", 0.2293, 0, 0.8794]], "relaxed_in": "r²SCAN+rVV10", "before_relaxation": {"source": "a calculated one, made by putting other elements into a structure from the Materials Project or the Crystallography Open Database and relaxing it with the learned potential PET-OMat", "space_group": "C2/m", "cell": {"a": 8.499, "b": 11.385, "c": 4.258, "beta": 91.17}, "sites": [["Na", "4e", 0.25, 0.25, 0], ["Cu", "2c", 0, 0, 0.5], ["Br", "4h", 0, 0.2194, 0.5], ["Br", "4i", 0.2286, 0, 0.8573]]}}, "values": {"formation_energy_eV_per_atom": -1.169, "energy_above_hull_meV_per_atom": 41, "cohesive_energy_eV_per_atom": 2.93, "band_gap_eV": 0.9, "gap_is_direct": false, "least_direct_gap_eV": 1.05, "density_g_per_cm3": 3.75, "volume_Å3_per_atom": 27.12, "magnetic_order": "antiferromagnetic", "kind_of_order_is_decided_in_this_method": true, "net_moment_μB_per_formula_unit": 0.0, "dimensions_of_bonding": 3, "is_polar": false, "nearest_neighbours_Å": {"Cu–Br": 2.43, "Na–Br": 2.86}, "neighbours": {"Na": "6 Br (2 at 2.86, 2 at 2.91 and 2 at 2.94 Å) [NaBr₆ octahedron, angles 74 to 106°]", "Cu": "6 Br (2 at 2.43, 2 at 2.49 and 2 at 3.18 Å) [CuBr₆ octahedron, uneven bonds]", "Br1": "1 Cu at 2.49 Å and 4 Na (2 at 2.91 and 2 at 2.94 Å)", "Br2": "2 Cu at 2.43 and 3.18 Å and 2 Na at 2.86 Å"}, "lowest_mixture_of_other_formulas": [{"formula": "NaBr", "space_group": "Fm-3m", "share_of_atoms": 0.571, "formation_energy_eV_per_atom": -1.8, "structure_is_from": "the Materials Project"}, {"formula": "CuBr2", "space_group": "C2/m", "share_of_atoms": 0.429, "formation_energy_eV_per_atom": -0.422, "structure_is_from": "the Materials Project"}], "energy_above_that_mixture_meV_per_atom": 41}, "notes_on_the_results": {"notes": ["Through its 6 Br, Na shares edges with 4 Na and 4 Cu, and corners with 6 Na (Na–Br–Na 159 to 167°). Through its 6 Br, Cu shares edges with 8 Na and 2 Cu.", "Another structure of this formula, one built by analogy with a form of Cs₂CuBr₄, in space group Cmcm, lies 65 meV per atom above the crystal."], "on_the_method": {"known_error": "On compounds with a large volume per atom in our tests, it missed measured formation enthalpies by 0.06 eV per atom and volumes by 1.7% on average. Its competing phases and elements may have used any of our builds. Put on one zero, their energies agreed within 0.13 meV per atom in nine of ten, but about one magnetic run in fifty ended in another state."}}, "run_times": {"relaxation_and_ground_state": ["r²SCAN+rVV10 single point, 8 runs: from 4 s (7 atoms, 54 k-points, light settings) to 16 s (7 atoms, 54 k-points, spin-polarised) on 4 vCPUs, summing to 76 s.", "r²SCAN+rVV10 single point, 7 runs (spin-polarised): from 5 s (14 atoms, 36 k-points, light settings) to 20 s (14 atoms, 120 k-points) on 16 vCPUs, summing to 63 s.", "r²SCAN+rVV10 relaxation (7 atoms, 96 k-points, spin-polarised, 6 steps): 14 s on 16 vCPUs (Intel Xeon).", "r²SCAN+rVV10 single point with band energies, 2 runs (14 atoms, 120 k-points, spin-polarised): 21 s (bands at 113 k-points) and 21 s (bands at 25 k-points) on 16 vCPUs.", "Together these used 37 vCPU-minutes."]}}